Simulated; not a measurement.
{"formula": "Mg2FeO3", "space_group": "P-1", "property": "relaxed structure and formation energy", "method": {"name": "r²SCAN+U (U = 2.5 eV on Fe)", "program": "dft", "known_error": "On oxides and halides with a U in our tests, it missed measured formation enthalpies by 0.03 eV per atom and volumes by 1% on average. Its competing phases and elements may have used any of our builds. Put on one zero, their energies agreed within 0.13 meV per atom in nine of ten, but about one magnetic run in fifty ended in another state."}, "notes": ["A learned potential took the relaxation's first steps, and DFT finished it. No distortion of lower symmetry was looked for, except any that an order of spins or orbitals brings, so the crystal may be unstable against one.", "The hull is built from a list of measured and predicted phases of these elements, in the same method. Most of those were relaxed by a learned potential and then loosely by DFT, which in a few left the potential's cell as it was.", "The energies of the metals with a U, and of O₂, F₂ and Cl₂, each have a shift that is fitted to measured formation enthalpies.", "A label such as O1 counts that element's sites, in the structure's order.", "The crystal's structure is within 0.1 Å of space group C2/m.", "The formation energy is relative to hcp Mg, Fe's fitted energy and O₂'s fitted energy.", "Its gap is called direct or indirect in the zone of the magnetic cell, which is twice as large as the crystal's primitive cell and folds its bands.", "In our tests on oxides, the gap in r²SCAN with a U missed measured ones by 0.5 eV on average, and was about as often too wide as too narrow.", "r²SCAN+U can choose the wrong magnetic order, or give one to a crystal that really has none.", "With a U, an order of the d orbitals can distort a crystal far more than it really does."], "caution": "Some of these results are doubtful; see the notes after them.", "structure": {"cell": {"a": 2.999, "b": 4.249, "c": 5.18, "alpha": 113.65, "beta": 105.72, "gamma": 90.46}, "sites": [["Mg", "2i", 0.3363, 0.3319, 0.667], ["Fe", "1a", 0, 0, 0], ["O", "1c", 0, 0.5, 0], ["O", "2i", 0.3177, 0.8247, 0.6531]], "relaxed_in": "r²SCAN+U (U = 2.5 eV on Fe)", "before_relaxation": {"source": "a calculated one from the Open Quantum Materials Database", "space_group": "Immm", "cell": {"a": 3.014, "b": 4.18, "c": 9.029}, "sites": [["Mg", "4i", 0, 0, 0.3314], ["Fe", "2a", 0, 0, 0], ["O", "2d", 0.5, 0, 0.5], ["O", "4j", 0.5, 0, 0.1745]]}}, "values": {"formation_energy_eV_per_atom": -2.497, "energy_above_hull_meV_per_atom": 16, "band_gap_eV": 2.78, "gap_is_direct": false, "least_direct_gap_eV": 2.88, "density_g_per_cm3": 4.39, "volume_Å3_per_atom": 9.62, "magnetic_order": "antiferromagnetic", "kind_of_order_is_decided_in_this_method": true, "net_moment_μB_per_formula_unit": 0.0, "dimensions_of_bonding": 3, "is_polar": false, "nearest_neighbours_Å": {"Mg–O": 2.08, "Fe–O": 2.12}, "neighbours": {"Mg": "6 O at 2.08 to 2.14 Å [MgO₆ octahedron]", "Fe": "6 O (2 at 2.12, 2 at 2.13 and 2 at 2.21 Å) [FeO₆ octahedron]", "O1": "4 Mg (2 at 2.11 and 2 at 2.14 Å) and 2 Fe at 2.12 Å", "O2": "4 Mg at 2.08 to 2.13 Å and 2 Fe at 2.13 and 2.21 Å"}, "shortest_distances_of_other_pairs_Å": {"Mg–Fe": 2.98, "Mg–Mg": 2.98, "Fe–Fe": 3.0}, "lowest_mixture_of_other_formulas": [{"formula": "MgO", "space_group": "Fm-3m", "share_of_atoms": 0.556, "formation_energy_eV_per_atom": -3.047, "structure_is_from": "the Materials Project"}, {"formula": "MgFe2O4", "space_group": "P4_122", "share_of_atoms": 0.389, "formation_energy_eV_per_atom": -2.111, "structure_is_from": "the Materials Project"}, {"formula": "Fe", "share_of_atoms": 0.056}], "energy_above_that_mixture_meV_per_atom": 16}, "notes_on_the_results": {"notes": ["The crystal's relaxation began in space group Immm with 6 atoms in the primitive cell, and didn't keep that symmetry.", "Through its 6 O, Mg shares edges with 7 Mg and 5 Fe, and corners with 4 Mg (Mg–O–Mg 176 to 180°) and 2 Fe. Through its 6 O, Fe shares edges with 10 Mg and 2 Fe, and corners with 4 Mg and 2 Fe (Fe–O–Fe 180°).", "Another structure of this formula, one built by analogy with a form of Sr₂FeO₃, in space group I4/mmm, lies 7 meV per atom above the crystal.", "The lowest calculated mixture of competing phases rests on the fitted energy of Fe, with which that metal's compounds are usually off by 0.1 eV for each of its atoms, and seldom by over 0.3. Alloys and other metal-rich compounds of Fe are left out in r²SCAN+U, and one of them might lower the mixture.", "Occupations of the d shells' natural orbitals, out of 1 for each spin, with U = 2.5 eV on Fe: Fe, majority 1.00 × 4, 0.99 and minority 0.98, 0.13, 0.10, 0.05, 0.04.", "The electrons with a U may settle in several states, and this is the lowest that a search found in this cell. The orbitals with a U have less symmetry than the starting structure, and the atoms were free to follow."]}, "run_times": {"relaxation_and_ground_state": ["The learned potential PET-OMat, first guess at the structure, which DFT may not use (6 atoms): 10 s on 4 vCPUs (AMD EPYC).", "r²SCAN+U single point (6 atoms, 144 k-points, spin-polarised): 11 s on 4 vCPUs (AMD EPYC).", "r²SCAN+U search for the lowest filling of the orbitals, 3 runs (spin-polarised, light settings): from 10 s (6 atoms, 45 k-points) to 47 s (6 atoms, 48 k-points) on 4 vCPUs (AMD EPYC), summing to 69 s.", "r²SCAN+U single point, 18 runs: from 6 s (6 atoms, 112 k-points, light settings) to 16 s (12 atoms, 64 k-points, spin-polarised, light settings) on 4 vCPUs (AMD EPYC), summing to 3.5 min.", "r²SCAN+U single point, 2 runs (24 atoms, spin-polarised, light settings): 9 s (28 k-points) and 31 s (32 k-points) on 16 vCPUs (AMD EPYC).", "r²SCAN+U relaxation (6 atoms, 144 k-points, spin-polarised, 7 steps): 31 s on 4 vCPUs (AMD EPYC).", "r²SCAN+U relaxation, 4 runs (spin-polarised): from 17 s (6 atoms, 200 k-points, 5 steps) to 39 s (12 atoms, 378 k-points, 6 steps) on 16 vCPUs (AMD EPYC), summing to 93 s.", "r²SCAN+U single point with band energies, 2 runs (12 atoms, 378 k-points, spin-polarised): 18 s (bands at 29 k-points) and 23 s (bands at 261 k-points) on 16 vCPUs (AMD EPYC).", "Together these used 69 vCPU-minutes."]}}